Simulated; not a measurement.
{"formula": "PdB2O4", "space_group": "I-42d", "property": "dielectric response", "method": {"name": "r²SCAN perturbation theory, at 0 K", "program": "dft", "known_error": "In our tests against measurements, in r²SCAN, electronic permittivities under 5, in transition metals' compounds, were typically 10% off (4 crystals), and static ones under 20 were 4% off (85, mostly measured at room temperature)."}, "notes": ["In our tests on crystals that have gaps under 1.5 eV and no Pb or Bi, the electronic permittivity was up to 40% off.", "The indices and the reflectance, at normal incidence, hold well below the gap and above the vibrations, and the polarisability is by Clausius and Mossotti's relation. A single permittivity is a mean over directions, and the single index and the reflectance follow from the mean electronic permittivity. The principal indices are listed lowest first, and the birefringence is their spread.", "Tensors have x along a and y in the plane of a and b, and a Born tensor is that of the atom at its site's listed position, with a row for each direction of the field. An element's sites are numbered in the structure's order.", "The listed frequencies are harmonic, at Γ and transverse, with each degenerate set given once. Stability away from Γ wasn't calculated.", "The static permittivity is for a cell that keeps its shape, so it leaves out any part from a piezoelectric strain.", "The remaining notes are on the crystal's structure and ground state.", "In our tests on compounds of Rh, Ir, Pd, Pt or Au with oxygen or a halogen, the gap in r²SCAN was typically 30 to 50% narrower than HSE06's, which may itself be too wide."], "caution": "Some of these results are doubtful; see the notes after them.", "values": {"static_permittivity": 6.41, "electronic_permittivity": 4.16, "ionic_permittivity": 2.24, "refractive_index": 2.04, "principal_refractive_indices": [1.999, 2.06, 2.06], "birefringence": 0.062, "reflectance_below_the_gap": 0.117, "electronic_polarisability_Å3_per_formula_unit": 7.96, "static_permittivity_tensor": [[6.48, 0, 0], [0, 6.48, 0], [0, 0, 6.26]], "electronic_permittivity_tensor": [[4.24, 0, 0], [0, 4.24, 0], [0, 0, 3.99]], "born_charges_e": [{"site": "Pd1", "mean": 1.84, "tensor": [[2.52, -0.03, 0], [0.03, 2.52, 0], [0, 0, 0.5]]}, {"site": "Pd2", "mean": 1.79, "tensor": [[2.35, 0, 0], [0, 0.67, -0.41], [0, -0.41, 2.35]]}, {"site": "B1", "mean": 2.6, "tensor": [[2.42, 0, 0], [0, 2.64, 0.74], [0, -0.2, 2.75]]}, {"site": "B2", "mean": 2.57, "tensor": [[3.05, -0.41, 0], [0.54, 2.2, 0.39], [0.08, -0.19, 2.46]]}, {"site": "O1", "mean": -1.77, "tensor": [[-1.98, 0, 0], [0, -2.36, 0.5], [0, 0.31, -0.98]]}, {"site": "O2", "mean": -1.66, "tensor": [[-2.26, 0, 0], [0, -1.17, -0.74], [0, -0.53, -1.54]]}, {"site": "O3", "mean": -1.82, "tensor": [[-1.63, 0.05, -0.63], [0.04, -2.13, 0.08], [-0.64, 0.22, -1.69]]}, {"site": "O4", "mean": -1.69, "tensor": [[-1.64, 0.29, -0.06], [0.55, -1.26, -0.34], [-0.03, 0.04, -2.18]]}], "infrared_active_frequencies_cm-1": [106, 143, 147, 180, 201, 203, 247, 274, 276, 297, 298, 327, 350, 358, 399, 425, 429, 432, 485, 488, 499, 555, 573, 577, 631, 680, 692, 728, 733, 771, 807, 859, 864, 875, 878, 902, 906, 910, 927, 957, 964, 973, 974, 1000, 1052, 1061, 1106, 1139], "permittivity_that_each_adds": [0.0, 0.02, 0.01, 0.0, 0.01, 0.0, 0.03, 0.0, 0.01, 0.02, 0.05, 0.07, 0.07, 0.01, 0.04, 0.02, 0.02, 0.0, 0.0, 0.01, 0.0, 0.0, 0.02, 0.0, 0.03, 0.0, 0.05, 0.02, 0.0, 0.0, 0.0, 0.04, 0.13, 0.11, 0.0, 0.17, 0.09, 0.06, 0.18, 0.2, 0.12, 0.31, 0.01, 0.13, 0.01, 0.0, 0.14, 0.0], "other_optical_frequencies_cm-1": [132, 142, 197, 208, 220, 235, 271, 329, 346, 365, 376, 390, 395, 484, 507, 531, 546, 550, 591, 605, 615, 620, 640, 710, 714, 742, 780, 809, 852, 870, 892, 895, 909, 923, 975, 994, 1001, 1013, 1020, 1042, 1077, 1104, 1133, 1176], "highest_polar_longitudinal_frequency_cm-1": 1181}, "structure": {"cell": {"a": 11.685, "c": 5.709}, "sites": [["Pd", "4a", 0, 0, 0], ["Pd", "8d", 0.4196, 0.25, 0.125], ["B", "8d", 0.9992, 0.25, 0.125], ["B", "16e", 0.1483, 0.6846, 0.4465], ["O", "8d", 0.2487, 0.25, 0.125], ["O", "8d", 0.5893, 0.25, 0.125], ["O", "16e", 0.0698, 0.6625, 0.248], ["O", "16e", 0.0736, 0.1872, 0.2913]], "relaxed_in": "r²SCAN", "starting_structure": "a measured one from the Crystallography Open Database"}, "ground_state": {"method": "r²SCAN", "program": "dft", "energy_above_hull_meV_per_atom": 0, "magnetic_order": "none"}, "notes_on_the_results": {"notes": ["The least direct gap is only 1.30 eV in r²SCAN, whose gaps are usually too narrow, so the electronic permittivity and the figures that grow with it may be too large. In our tests r²SCAN's ε∞ was 7% above measurement in GaAs, but 29% in Cu₂O, whose band edge has d states.", "Of the 2.24 that the ions add to the mean permittivity, 0.31 comes from the vibration at 973 cm⁻¹ (kinetic energy 56% B and 44% O), 0.20 from that at 957 cm⁻¹ (86% B and 14% O) and 0.18 from that at 927 cm⁻¹ (50% O and 50% B). The lowest vibration that adds 0.1 or more is at 864 cm⁻¹ (53% O and 47% B), and adds 0.13. The polar vibrations' mean frequency, weighted by what each adds and taken over inverse squares, is 670 cm⁻¹. That leaves out those under 297 cm⁻¹, which together add only 0.10.", "The lowest optical vibration's kinetic energy is 79% Pd and 17% O, and the highest one's 78% B and 22% O."]}, "run_times": {"this_property": ["r²SCAN DFPT Γ-point phonons, permittivity and Born charges with their ground state (42 atoms, 81 k-points, further k-points of its own for the field's response): 5.7 min on 16 vCPUs (AMD EPYC)."]}}